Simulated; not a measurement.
{"formula": "Ba2BiO4", "space_group": "C2", "property": "electronic permittivity and Born charges", "method": {"name": "HSE06 perturbation theory, with the ions held, on the structure from r²SCAN", "program": "dft", "known_error": "In our tests of HSE06 on 19 crystals without moments, the electronic permittivity was typically 2% from the measured one, and at worst 35% too low."}, "notes": ["The structure's stability wasn't tested in HSE06.", "The remaining notes are on the crystal's structure and ground state.", "The ground state's two gaps alone don't show whether spin–orbit coupling has inverted the bands."], "caution": "Some of these results are doubtful; see the notes after them.", "structure": {"cell": {"a": 27.573, "b": 6.209, "c": 6.211, "beta": 103}, "sites": [["Ba", "4c", 0.0516, 0, 0.2902], ["Ba", "4c", 0.0522, 0.5297, 0.8173], ["Ba", "4c", 0.1984, 0.0335, 0.4581], ["Ba", "4c", 0.1993, 0.5081, 0.9323], ["Bi", "4c", 0.125, 0.0197, 0.8742], ["Bi", "4c", 0.1251, 0.5166, 0.3774], ["O", "4c", 0.041, 0.5565, 0.2634], ["O", "4c", 0.0452, 0.9921, 0.8257], ["O", "4c", 0.1135, 0.258, 0.6217], ["O", "4c", 0.1252, 0.2604, 0.1154], ["O", "4c", 0.125, 0.7772, 0.6348], ["O", "4c", 0.1342, 0.779, 0.1231], ["O", "4c", 0.2045, 0.0532, 0.9211], ["O", "4c", 0.2112, 0.467, 0.5213]], "relaxed_in": "r²SCAN", "starting_structure": "a guess, made by putting other elements into another crystal's structure, and relaxing or resizing it with learned potentials"}, "values": {"electronic_permittivity": null, "refractive_index": null, "principal_refractive_indices": null, "birefringence": null, "reflectance_below_the_gap": null, "electronic_polarisability_Å3_per_formula_unit": null, "electronic_permittivity_tensor": null, "born_charges_e": null}, "ground_state": {"method": "r²SCAN", "program": "dft", "energy_above_hull_meV_per_atom": 0, "magnetic_order": "none"}, "notes_on_the_results": {"notes": ["The numbers that follow are only as calculated, and are too unsure to count as results. The response to a field didn't converge with the k-points of our usual mesh, and no finer one was run.", "Electronic permittivity ε∞, with the ions held: 6.14 along b, and from 4.35 to 6.24 in the plane of a and c, with a mean of 5.58. Well below the gap and above the vibrations, the mean gives a refractive index of 2.361, and the birefringence is 0.412.", "Born charges in e, as means over directions, with their range over an element's sites: Ba +2.66 to +2.71, Bi +4.74 to +5.56, O −2.79 to −2.49.", "Where the gap without exact exchange is narrow or closed, as it is here, HSE06's electronic permittivity can be far off.", "Spin–orbit coupling may invert the bands, and these values, which leave it out, could then be far off.", "The remaining notes are on the crystal's structure and ground state.", "The crystal's relaxation began in space group P1 with 28 atoms in the primitive cell, and ended within 0.03 Å of the higher symmetry of space group C2.", "In r²SCAN, a gap as narrow as this crystal's is often half the real one, or less."]}, "run_times": {"this_property": ["HSE06 single point (28 atoms, 24 k-points): 14 min on 16 vCPUs (AMD EPYC).", "HSE06 DFPT permittivity and Born charges with their ground state (28 atoms, 24 k-points): 36 min on 32 vCPUs (AMD EPYC).", "Together these used 23 vCPU-hours."]}}